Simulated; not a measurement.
{"material": "amorphous Nb₀.₅Si₀.₅O₁.₉₃N₀.₂₁ on GaN", "family": "amorphous insulators on GaN and silicon carbide", "design": {"channel": "GaN", "host": "Si", "guest": "Nb", "share": 0.5, "nitrogen": 0.1}, "what": "one periodic stack of amorphous Nb₀.₅Si₀.₅O₁.₉₃N₀.₂₁ and GaN(0001), with two interfaces", "formula": "Ga120Nb18H18N128O78Si18", "method": "Quenched from the melt with the learned potential PET-MAD, and partly relaxed in r²SCAN with the channel's inner planes held. The barriers use this stack's line-up, HSE06 edges for the channel, and dielectric-dependent PBE0 edges for the vibrating glass. The channel is two mirrored halves, whose backs are capped with hydrogen and face each other across a gap.", "check_against_measurements": {"summary": "Barriers for holes were compared with 18 photoemission values from three groups, mostly of simple oxides on GaN. A change of insulator within one group's values was 0.63 eV off, against 1.03 eV for predicting no change, but among the metal oxides alone it was hardly better than predicting no change. Barriers for electrons failed the same check (1.6 eV off, no better than no change), and oxynitrides, the interface's own dipole and the other properties are unchecked.", "properties": {"barrier for holes": {"bar": "missed, with an error in a change of 0.63 eV, where 0.5 was allowed and predicting no change gives 1.03", "least_change_taken_as_resolved": "0.65 eV"}}, "failed": {"barrier for electrons": "an error in a change of 1.63 eV, against a bar of 0.50 and 1.60 for predicting no change"}}, "known_limit": "Against 12 measured cases on GaN and SiC, ten of this method's conduction edges were within about 0.8 eV, as often high as low. MgO's was about 3 eV too low, and that of an oxide of Al and Ti 1.5 eV too high. So a change in the barrier for electrons between insulators was no better than predicting none.", "caveats": ["By our own rule, a cell is partly crystallised if its cations' strongest Bragg peak is over half a perfect crystal's. Glassy ones have 0.15 to 0.4 of it, and some lie between.", "The hybrid's gaps of these glasses can miss those of real films by about 2 eV either way. Silica's is 9.9 eV against a measured 8.9 (Afanas'ev and Stesmans, 2000), and MgO's barriers on GaN are 2.3 eV for holes and 0.1 for electrons, against a measured 1.2 and 2.8 (Supardan and colleagues, 2019)."], "against_photoemission": "This very pair wasn't compared. In the check's SiO₂ on GaN, the barrier for holes is within 0.1 eV of the median of 2 series of measurements (whose values span 1.2 eV). Nitrogen moves the valence edge, and this design may miss by another amount.", "quench_ps": 13.8, "partly_crystallised": false, "strongest_bragg_peak_of_the_cations": 0.223, "barriers_ev": {"electrons": 1.558, "holes": 0.818}, "r2scan_gap_at_one_k_point_ev": 1.777, "largest_force_left_ev_angstrom": 0.232, "structure_from_learned_potential": {"lattice_angstrom": [[9.567, 5.524, 0.0], [-9.567, 5.524, 0.0], [0.0, 0.0, 48.656]], "sites_fractional": [["Ga", 0.0074, 0.5044, 0.5769], ["Ga", 0.1684, 0.8445, 0.5765], ["Ga", 0.9974, 0.005, 0.5756], ["Ga", 0.1689, 0.3392, 0.5756], ["Ga", 0.3381, 0.6747, 0.579], ["Ga", 0.3356, 0.1734, 0.5749], ["Ga", 0.5024, 0.5049, 0.5742], ["Ga", 0.6632, 0.8374, 0.578], ["Ga", 0.4977, 0.001, 0.5746], ["Ga", 0.6708, 0.3412, 0.5753], ["Ga", 0.8399, 0.6757, 0.5778], ["Ga", 0.8276, 0.1669, 0.5775], ["N", 0.1713, 0.6763, 0.5649], ["N", 0.3323, 0.0071, 0.5621], ["N", 0.1676, 0.1727, 0.5639], ["N", 0.3328, 0.5054, 0.5632], ["N", 0.4985, 0.8348, 0.5627], ["N", 0.5033, 0.3367, 0.5623], ["N", 0.671, 0.6732, 0.5644], ["N", 0.8291, 0.0031, 0.564], ["N", 0.6655, 0.1709, 0.5632], ["N", 0.8408, 0.5079, 0.5643], ["N", 0.0018, 0.8402, 0.5623], ["N", 0.9982, 0.331, 0.5639], ["Ga", 0.1682, 0.6686, 0.5241], ["Ga", 0.3326, 0.0004, 0.5226], ["Ga", 0.1666, 0.1673, 0.5231], ["Ga", 0.333, 0.5012, 0.5231], ["Ga", 0.4995, 0.8325, 0.5232], ["Ga", 0.5006, 0.3333, 0.5225], ["Ga", 0.6684, 0.6686, 0.5237], ["Ga", 0.832, 0.0001, 0.5236], ["Ga", 0.6667, 0.167, 0.5231], ["Ga", 0.835, 0.5019, 0.5236], ["Ga", 0.0003, 0.8338, 0.523], ["Ga", 0.9992, 0.3324, 0.5234], ["N", 0.0, 0.5, 0.5101], ["N", 0.1667, 0.8333, 0.5101], ["N", 0.0, 0.0, 0.5101], ["N", 0.1667, 0.3333, 0.5101], ["N", 0.3333, 0.6667, 0.5101], ["N", 0.3333, 0.1667, 0.5101], ["N", 0.5, 0.5, 0.5101], ["N", 0.6667, 0.8333, 0.5101], ["N", 0.5, 0.0, 0.5101], ["N", 0.6667, 0.3333, 0.5101], ["N", 0.8333, 0.6667, 0.5101], ["N", 0.8333, 0.1667, 0.5101], ["Ga", 0.0, 0.5, 0.4699], ["Ga", 0.1667, 0.8333, 0.4699], ["Ga", 0.0, 0.0, 0.4699], ["Ga", 0.1667, 0.3333, 0.4699], ["Ga", 0.3333, 0.6667, 0.4699], ["Ga", 0.3333, 0.1667, 0.4699], ["Ga", 0.5, 0.5, 0.4699], ["Ga", 0.6667, 0.8333, 0.4699], ["Ga", 0.5, 0.0, 0.4699], ["Ga", 0.6667, 0.3333, 0.4699], ["Ga", 0.8333, 0.6667, 0.4699], ["Ga", 0.8333, 0.1667, 0.4699], ["N", 0.1667, 0.6667, 0.4567], ["N", 0.3333, 1.0, 0.4567], ["N", 0.1667, 0.1667, 0.4567], ["N", 0.3333, 0.5, 0.4567], ["N", 0.5, 0.8333, 0.4567], ["N", 0.5, 0.3333, 0.4567], ["N", 0.6667, 0.6667, 0.4567], ["N", 0.8333, 1.0, 0.4567], ["N", 0.6667, 0.1667, 0.4567], ["N", 0.8333, 0.5, 0.4567], ["N", 0.0, 0.8333, 0.4567], ["N", 1.0, 0.3333, 0.4567], ["Ga", 0.1667, 0.6667, 0.4165], ["Ga", 0.3333, 1.0, 0.4165], ["Ga", 0.1667, 0.1667, 0.4165], ["Ga", 0.3333, 0.5, 0.4165], ["Ga", 0.5, 0.8333, 0.4165], ["Ga", 0.5, 0.3333, 0.4165], ["Ga", 0.6667, 0.6667, 0.4165], ["Ga", 0.8333, 1.0, 0.4165], ["Ga", 0.6667, 0.1667, 0.4165], ["Ga", 0.8333, 0.5, 0.4165], ["Ga", 0.0, 0.8333, 0.4165], ["Ga", 1.0, 0.3333, 0.4165], ["N", 0.0, 0.5, 0.4034], ["N", 0.1667, 0.8333, 0.4034], ["N", 0.0, 0.0, 0.4034], ["N", 0.1667, 0.3333, 0.4034], ["N", 0.3333, 0.6667, 0.4034], ["N", 0.3333, 0.1667, 0.4034], ["N", 0.5, 0.5, 0.4034], ["N", 0.6667, 0.8333, 0.4034], ["N", 0.5, 0.0, 0.4034], ["N", 0.6667, 0.3333, 0.4034], ["N", 0.8333, 0.6667, 0.4034], ["N", 0.8333, 0.1667, 0.4034], ["Ga", 0.0, 0.5, 0.3631], ["Ga", 0.1667, 0.8333, 0.3631], ["Ga", 0.0, 0.0, 0.3631], ["Ga", 0.1667, 0.3333, 0.3631], ["Ga", 0.3333, 0.6667, 0.3631], ["Ga", 0.3333, 0.1667, 0.3631], ["Ga", 0.5, 0.5, 0.3631], ["Ga", 0.6667, 0.8333, 0.3631], ["Ga", 0.5, 0.0, 0.3631], ["Ga", 0.6667, 0.3333, 0.3631], ["Ga", 0.8333, 0.6667, 0.3631], ["Ga", 0.8333, 0.1667, 0.3631], ["N", 0.1667, 0.6667, 0.35], ["N", 0.3333, 1.0, 0.35], ["N", 0.1667, 0.1667, 0.35], ["N", 0.3333, 0.5, 0.35], ["N", 0.5, 0.8333, 0.35], ["N", 0.5, 0.3333, 0.35], ["N", 0.6667, 0.6667, 0.35], ["N", 0.8333, 1.0, 0.35], ["N", 0.6667, 0.1667, 0.35], ["N", 0.8333, 0.5, 0.35], ["N", 0.0, 0.8333, 0.35], ["N", 1.0, 0.3333, 0.35], ["H", 0.3333, 1.0, 0.329], ["H", 0.1667, 0.1667, 0.329], ["H", 0.3333, 0.5, 0.329], ["H", 0.5, 0.8333, 0.329], ["H", 0.6667, 0.6667, 0.329], ["H", 0.6667, 0.1667, 0.329], ["H", 0.8333, 0.5, 0.329], ["H", 0.0, 0.8333, 0.329], ["H", 1.0, 0.3333, 0.329], ["Ga", 0.9973, 0.4998, 0.9977], ["Ga", 0.1703, 0.8409, 0.0], ["Ga", 0.0002, 0.0005, 0.0012], ["Ga", 0.1641, 0.3352, 0.9996], ["Ga", 0.332, 0.6648, 0.0019], ["Ga", 0.3397, 0.1737, 0.0007], ["Ga", 0.5019, 0.5035, 0.0014], ["Ga", 0.6732, 0.8382, 0.0005], ["Ga", 0.501, 0.9992, 0.0002], ["Ga", 0.6687, 0.3355, 0.0028], ["Ga", 0.8434, 0.669, 0.0002], ["Ga", 0.8351, 0.1689, 0.0002], ["N", 0.1644, 0.6691, 0.0115], ["N", 0.339, 0.0055, 0.0132], ["N", 0.1687, 0.1693, 0.0122], ["N", 0.3325, 0.4981, 0.0139], ["N", 0.5019, 0.8326, 0.013], ["N", 0.503, 0.3387, 0.0148], ["N", 0.6741, 0.6708, 0.0119], ["N", 0.8364, 0.004, 0.0138], ["N", 0.6664, 0.1652, 0.013], ["N", 0.8368, 0.5012, 0.0139], ["N", 0.0044, 0.8373, 0.0142], ["N", 0.9996, 0.337, 0.0135], ["Ga", 0.1651, 0.6664, 0.0528], ["Ga", 0.3343, 0.0008, 0.0534], ["Ga", 0.1671, 0.1674, 0.053], ["Ga", 0.3328, 0.4989, 0.0537], ["Ga", 0.5005, 0.8334, 0.0535], ["Ga", 0.5002, 0.3339, 0.0542], ["Ga", 0.6682, 0.6673, 0.0531], ["Ga", 0.834, 0.0009, 0.0537], ["Ga", 0.6668, 0.1661, 0.0534], ["Ga", 0.8348, 0.5005, 0.0536], ["Ga", 0.0007, 0.8337, 0.0538], ["Ga", 0.0001, 0.3343, 0.0532], ["N", 0.0, 0.5, 0.0665], ["N", 0.1667, 0.8333, 0.0665], ["N", 0.0, 0.0, 0.0665], ["N", 0.1667, 0.3333, 0.0665], ["N", 0.3333, 0.6667, 0.0665], ["N", 0.3333, 0.1667, 0.0665], ["N", 0.5, 0.5, 0.0665], ["N", 0.6667, 0.8333, 0.0665], ["N", 0.5, 0.0, 0.0665], ["N", 0.6667, 0.3333, 0.0665], ["N", 0.8333, 0.6667, 0.0665], ["N", 0.8333, 0.1667, 0.0665], ["Ga", 0.0, 0.5, 0.1068], ["Ga", 0.1667, 0.8333, 0.1068], ["Ga", 0.0, 0.0, 0.1068], ["Ga", 0.1667, 0.3333, 0.1068], ["Ga", 0.3333, 0.6667, 0.1068], ["Ga", 0.3333, 0.1667, 0.1068], ["Ga", 0.5, 0.5, 0.1068], ["Ga", 0.6667, 0.8333, 0.1068], ["Ga", 0.5, 0.0, 0.1068], ["Ga", 0.6667, 0.3333, 0.1068], ["Ga", 0.8333, 0.6667, 0.1068], ["Ga", 0.8333, 0.1667, 0.1068], ["N", 0.1667, 0.6667, 0.1199], ["N", 0.3333, 1.0, 0.1199], ["N", 0.1667, 0.1667, 0.1199], ["N", 0.3333, 0.5, 0.1199], ["N", 0.5, 0.8333, 0.1199], ["N", 0.5, 0.3333, 0.1199], ["N", 0.6667, 0.6667, 0.1199], ["N", 0.8333, 1.0, 0.1199], ["N", 0.6667, 0.1667, 0.1199], ["N", 0.8333, 0.5, 0.1199], ["N", 0.0, 0.8333, 0.1199], ["N", 1.0, 0.3333, 0.1199], ["Ga", 0.1667, 0.6667, 0.1601], ["Ga", 0.3333, 1.0, 0.1601], ["Ga", 0.1667, 0.1667, 0.1601], ["Ga", 0.3333, 0.5, 0.1601], ["Ga", 0.5, 0.8333, 0.1601], ["Ga", 0.5, 0.3333, 0.1601], ["Ga", 0.6667, 0.6667, 0.1601], ["Ga", 0.8333, 1.0, 0.1601], ["Ga", 0.6667, 0.1667, 0.1601], ["Ga", 0.8333, 0.5, 0.1601], ["Ga", 0.0, 0.8333, 0.1601], ["Ga", 1.0, 0.3333, 0.1601], ["N", 0.0, 0.5, 0.1733], ["N", 0.1667, 0.8333, 0.1733], ["N", 0.0, 0.0, 0.1733], ["N", 0.1667, 0.3333, 0.1733], ["N", 0.3333, 0.6667, 0.1733], ["N", 0.3333, 0.1667, 0.1733], ["N", 0.5, 0.5, 0.1733], ["N", 0.6667, 0.8333, 0.1733], ["N", 0.5, 0.0, 0.1733], ["N", 0.6667, 0.3333, 0.1733], ["N", 0.8333, 0.6667, 0.1733], ["N", 0.8333, 0.1667, 0.1733], ["Ga", 0.0, 0.5, 0.2135], ["Ga", 0.1667, 0.8333, 0.2135], ["Ga", 0.0, 0.0, 0.2135], ["Ga", 0.1667, 0.3333, 0.2135], ["Ga", 0.3333, 0.6667, 0.2135], ["Ga", 0.3333, 0.1667, 0.2135], ["Ga", 0.5, 0.5, 0.2135], ["Ga", 0.6667, 0.8333, 0.2135], ["Ga", 0.5, 0.0, 0.2135], ["Ga", 0.6667, 0.3333, 0.2135], ["Ga", 0.8333, 0.6667, 0.2135], ["Ga", 0.8333, 0.1667, 0.2135], ["N", 0.1667, 0.6667, 0.2267], ["N", 0.3333, 1.0, 0.2267], ["N", 0.1667, 0.1667, 0.2267], ["N", 0.3333, 0.5, 0.2267], ["N", 0.5, 0.8333, 0.2267], ["N", 0.5, 0.3333, 0.2267], ["N", 0.6667, 0.6667, 0.2267], ["N", 0.8333, 1.0, 0.2267], ["N", 0.6667, 0.1667, 0.2267], ["N", 0.8333, 0.5, 0.2267], ["N", 0.0, 0.8333, 0.2267], ["N", 1.0, 0.3333, 0.2267], ["H", 0.3333, 1.0, 0.2476], ["H", 0.1667, 0.1667, 0.2476], ["H", 0.3333, 0.5, 0.2476], ["H", 0.5, 0.8333, 0.2476], ["H", 0.6667, 0.6667, 0.2476], ["H", 0.6667, 0.1667, 0.2476], ["H", 0.8333, 0.5, 0.2476], ["H", 0.0, 0.8333, 0.2476], ["H", 1.0, 0.3333, 0.2476], ["N", 0.445, 0.9842, 0.6115], ["Si", 0.4378, 0.6458, 0.7261], ["O", 0.3769, 0.2182, 0.9635], ["O", 0.7402, 0.2984, 0.8209], ["O", 0.2512, 0.2831, 0.7721], ["O", 0.1277, 0.4195, 0.7513], ["O", 0.2635, 0.9819, 0.9012], ["O", 0.013, 0.884, 0.6585], ["O", 0.3117, 0.6622, 0.7114], ["O", 0.7857, 0.1628, 0.6153], ["O", 0.1489, 0.7804, 0.7125], ["O", 0.4888, 0.0895, 0.8687], ["O", 0.5471, 0.8042, 0.732], ["Nb", 0.5287, 0.3462, 0.9424], ["O", 0.2827, 0.7368, 0.8211], ["Si", 0.5607, 0.9924, 0.8712], ["O", 0.9316, 0.2852, 0.7871], ["O", 0.4985, 0.5738, 0.7047], ["Si", 0.4512, 0.122, 0.7665], ["O", 0.5451, 0.1604, 0.6543], ["O", 0.1333, 0.3411, 0.9623], ["Si", 0.9855, 0.3201, 0.9492], ["O", 0.8951, 0.7507, 0.769], ["O", 0.9761, 0.4639, 0.9585], ["Si", 0.1902, 0.5069, 0.6287], ["Si", 0.6768, 0.3384, 0.7955], ["Nb", 0.7249, 0.2535, 0.6382], ["O", 0.1329, 0.2865, 0.872], ["O", 0.884, 0.7154, 0.6146], ["O", 0.4959, 0.2137, 0.9145], ["O", 0.474, 0.9937, 0.7067], ["Nb", 0.6091, 0.9082, 0.7674], ["Nb", 0.2558, 0.2901, 0.8999], ["O", 0.6221, 0.3904, 0.6889], ["Nb", 0.1344, 0.6354, 0.735], ["O", 0.8482, 0.1825, 0.9623], ["O", 0.7811, 0.2652, 0.7212], ["Si", 0.0043, 0.8686, 0.6245], ["O", 0.7822, 0.9075, 0.7564], ["Nb", 0.5717, 0.5315, 0.6756], ["N", 0.9613, 0.1199, 0.8334], ["Si", 0.3981, 0.1288, 0.8883], ["O", 0.9942, 0.6237, 0.6714], ["Nb", 0.9234, 0.3563, 0.7533], ["O", 0.2723, 0.5132, 0.7975], ["O", 0.4791, 0.8248, 0.6622], ["O", 0.2016, 0.9018, 0.9632], ["Nb", 0.9078, 0.5972, 0.9298], ["O", 0.5079, 0.976, 0.9613], ["Si", 0.2576, 0.4306, 0.7689], ["N", 0.0122, 0.7949, 0.9126], ["Si", 0.1188, 0.8683, 0.8838], ["O", 0.7729, 0.6624, 0.6819], ["O", 0.9131, 0.6705, 0.9653], ["Si", 0.9134, 0.8869, 0.7521], ["O", 0.6644, 0.3539, 0.9655], ["O", 0.4896, 0.219, 0.7383], ["O", 0.948, 0.8587, 0.7201], ["O", 0.393, 0.5346, 0.7506], ["Nb", 0.3651, 0.0405, 0.635], ["O", 0.6997, 0.8772, 0.9625], ["O", 0.2049, 0.5744, 0.8649], ["O", 0.2159, 0.3657, 0.6194], ["Si", 0.1921, 0.1196, 0.7792], ["Nb", 0.3867, 0.565, 0.9372], ["O", 0.1967, 0.1145, 0.8127], ["Nb", 0.8187, 0.1728, 0.8225], ["O", 0.0427, 0.0269, 0.7651], ["O", 0.1621, 0.1358, 0.923], ["N", 0.3411, 0.6506, 0.6186], ["O", 0.7292, 0.3092, 0.7659], ["O", 0.7242, 0.0439, 0.7963], ["Nb", 0.0497, 0.42, 0.8833], ["O", 0.6281, 0.0088, 0.9026], ["O", 0.1608, 0.8961, 0.6141], ["Si", 0.4998, 0.7468, 0.635], ["O", 0.9273, 0.3308, 0.8571], ["Nb", 0.1077, 0.9529, 0.9391], ["O", 0.9879, 0.9959, 0.613], ["O", 0.4034, 0.3713, 0.6589], ["O", 0.0545, 0.482, 0.6121], ["O", 0.333, 0.1959, 0.6158], ["Si", 0.3607, 0.352, 0.6268], ["Nb", 0.6621, 0.3372, 0.7228], ["O", 0.6862, 0.049, 0.85], ["O", 0.5075, 0.014, 0.7649], ["O", 0.8681, 0.3542, 0.6639], ["O", 0.06, 0.9525, 0.866], ["O", 0.5096, 0.2325, 0.7925], ["Nb", 0.6055, 0.9274, 0.9381], ["O", 0.9891, 0.5335, 0.9028], ["Nb", 0.1138, 0.1244, 0.8459], ["O", 0.5553, 0.651, 0.6511], ["O", 0.3262, 0.6353, 0.9646], ["O", 0.2455, 0.4772, 0.9116], ["O", 0.149, 0.5004, 0.6612], ["O", 0.5038, 0.7444, 0.9225], ["Si", 0.2753, 0.733, 0.8541], ["O", 0.4904, 0.4705, 0.6107], ["O", 0.4311, 0.8326, 0.8673], ["O", 0.9792, 0.2982, 0.9165], ["Si", 0.3312, 0.6829, 0.7944], ["O", 0.9918, 0.9694, 0.9634], ["N", 0.9696, 0.5498, 0.7615], ["Si", 0.8352, 0.5858, 0.7664], ["O", 0.4347, 0.4241, 0.9167], ["O", 0.6242, 0.8421, 0.6144], ["Nb", 0.9637, 0.763, 0.6881], ["O", 0.1664, 0.7849, 0.8639], ["O", 0.7399, 0.5224, 0.7379], ["Nb", 0.3654, 0.8451, 0.6892], ["O", 0.4967, 0.5067, 0.9628], ["N", 0.3235, 0.2146, 0.8737], ["O", 0.284, 0.0527, 0.7683], ["N", 0.5069, 0.7709, 0.7909], ["O", 0.7355, 0.5065, 0.7929], ["O", 0.7251, 0.5101, 0.9223], ["N", 0.0242, 0.4793, 0.7116], ["Si", 0.0099, 0.4854, 0.6773], ["O", 0.6992, 0.3627, 0.6136], ["O", 0.2772, 0.9075, 0.6641], ["O", 0.2635, 0.7062, 0.7663]]}, "structure_after_r2scan": {"lattice_angstrom": [[9.567, 5.524, 0.0], [-9.567, 5.524, 0.0], [0.0, 0.0, 48.656]], "sites_fractional": [["Ga", 0.0073, 0.5011, 0.5767], ["Ga", 0.1668, 0.8391, 0.5774], ["Ga", 0.9976, 0.0006, 0.5763], ["Ga", 0.1673, 0.3353, 0.5761], ["Ga", 0.339, 0.6703, 0.5802], ["Ga", 0.3343, 0.1681, 0.5755], ["Ga", 0.4997, 0.4981, 0.5748], ["Ga", 0.6637, 0.8308, 0.5778], ["Ga", 0.4965, 0.996, 0.5754], ["Ga", 0.6705, 0.3378, 0.5751], ["Ga", 0.8387, 0.6705, 0.5778], ["Ga", 0.8269, 0.163, 0.5774], ["N", 0.1728, 0.6736, 0.5651], ["N", 0.3308, 0.0022, 0.5627], ["N", 0.1669, 0.1692, 0.564], ["N", 0.332, 0.5018, 0.5634], ["N", 0.4991, 0.8309, 0.5631], ["N", 0.502, 0.3313, 0.5622], ["N", 0.6691, 0.6659, 0.5642], ["N", 0.8294, 0.9988, 0.5642], ["N", 0.6636, 0.1661, 0.5633], ["N", 0.8411, 0.5044, 0.5639], ["N", 0.0019, 0.8364, 0.5626], ["N", 0.9971, 0.3274, 0.5637], ["Ga", 0.1687, 0.6686, 0.5243], ["Ga", 0.3325, 0.9999, 0.523], ["Ga", 0.1665, 0.167, 0.5234], ["Ga", 0.3329, 0.501, 0.5235], ["Ga", 0.4993, 0.832, 0.5235], ["Ga", 0.5003, 0.3327, 0.5226], ["Ga", 0.6678, 0.6673, 0.5238], ["Ga", 0.8323, 0.9996, 0.5238], ["Ga", 0.6662, 0.1664, 0.5233], ["Ga", 0.8352, 0.5017, 0.5236], ["Ga", 0.0005, 0.8335, 0.5232], ["Ga", 0.9993, 0.332, 0.5235], ["N", 0.0, 0.5, 0.5101], ["N", 0.1667, 0.8333, 0.5101], ["N", 0.0, 0.0, 0.5101], ["N", 0.1667, 0.3333, 0.5101], ["N", 0.3333, 0.6667, 0.5101], ["N", 0.3333, 0.1667, 0.5101], ["N", 0.5, 0.5, 0.5101], ["N", 0.6667, 0.8333, 0.5101], ["N", 0.5, 0.0, 0.5101], ["N", 0.6667, 0.3333, 0.5101], ["N", 0.8333, 0.6667, 0.5101], ["N", 0.8333, 0.1667, 0.5101], ["Ga", 0.0, 0.5, 0.4699], ["Ga", 0.1667, 0.8333, 0.4699], ["Ga", 0.0, 0.0, 0.4699], ["Ga", 0.1667, 0.3333, 0.4699], ["Ga", 0.3333, 0.6667, 0.4699], ["Ga", 0.3333, 0.1667, 0.4699], ["Ga", 0.5, 0.5, 0.4699], ["Ga", 0.6667, 0.8333, 0.4699], ["Ga", 0.5, 0.0, 0.4699], ["Ga", 0.6667, 0.3333, 0.4699], ["Ga", 0.8333, 0.6667, 0.4699], ["Ga", 0.8333, 0.1667, 0.4699], ["N", 0.1667, 0.6667, 0.4567], ["N", 0.3333, 1.0, 0.4567], ["N", 0.1667, 0.1667, 0.4567], ["N", 0.3333, 0.5, 0.4567], ["N", 0.5, 0.8333, 0.4567], ["N", 0.5, 0.3333, 0.4567], ["N", 0.6667, 0.6667, 0.4567], ["N", 0.8333, 1.0, 0.4567], ["N", 0.6667, 0.1667, 0.4567], ["N", 0.8333, 0.5, 0.4567], ["N", 0.0, 0.8333, 0.4567], ["N", 1.0, 0.3333, 0.4567], ["Ga", 0.1667, 0.6667, 0.4165], ["Ga", 0.3333, 1.0, 0.4165], ["Ga", 0.1667, 0.1667, 0.4165], ["Ga", 0.3333, 0.5, 0.4165], ["Ga", 0.5, 0.8333, 0.4165], ["Ga", 0.5, 0.3333, 0.4165], ["Ga", 0.6667, 0.6667, 0.4165], ["Ga", 0.8333, 1.0, 0.4165], ["Ga", 0.6667, 0.1667, 0.4165], ["Ga", 0.8333, 0.5, 0.4165], ["Ga", 0.0, 0.8333, 0.4165], ["Ga", 1.0, 0.3333, 0.4165], ["N", 0.0, 0.5, 0.4034], ["N", 0.1667, 0.8333, 0.4034], ["N", 0.0, 0.0, 0.4034], ["N", 0.1667, 0.3333, 0.4034], ["N", 0.3333, 0.6667, 0.4034], ["N", 0.3333, 0.1667, 0.4034], ["N", 0.5, 0.5, 0.4034], ["N", 0.6667, 0.8333, 0.4034], ["N", 0.5, 0.0, 0.4034], ["N", 0.6667, 0.3333, 0.4034], ["N", 0.8333, 0.6667, 0.4034], ["N", 0.8333, 0.1667, 0.4034], ["Ga", 0.0, 0.5, 0.3631], ["Ga", 0.1667, 0.8333, 0.3631], ["Ga", 0.0, 0.0, 0.3631], ["Ga", 0.1667, 0.3333, 0.3631], ["Ga", 0.3333, 0.6667, 0.3631], ["Ga", 0.3333, 0.1667, 0.3631], ["Ga", 0.5, 0.5, 0.3631], ["Ga", 0.6667, 0.8333, 0.3631], ["Ga", 0.5, 0.0, 0.3631], ["Ga", 0.6667, 0.3333, 0.3631], ["Ga", 0.8333, 0.6667, 0.3631], ["Ga", 0.8333, 0.1667, 0.3631], ["N", 0.1667, 0.6667, 0.35], ["N", 0.3333, 1.0, 0.35], ["N", 0.1667, 0.1667, 0.35], ["N", 0.3333, 0.5, 0.35], ["N", 0.5, 0.8333, 0.35], ["N", 0.5, 0.3333, 0.35], ["N", 0.6667, 0.6667, 0.35], ["N", 0.8333, 1.0, 0.35], ["N", 0.6667, 0.1667, 0.35], ["N", 0.8333, 0.5, 0.35], ["N", 0.0, 0.8333, 0.35], ["N", 1.0, 0.3333, 0.35], ["H", 0.3333, 1.0, 0.329], ["H", 0.1667, 0.1667, 0.329], ["H", 0.3333, 0.5, 0.329], ["H", 0.5, 0.8333, 0.329], ["H", 0.6667, 0.6667, 0.329], ["H", 0.6667, 0.1667, 0.329], ["H", 0.8333, 0.5, 0.329], ["H", 0.0, 0.8333, 0.329], ["H", 1.0, 0.3333, 0.329], ["Ga", 0.9951, 0.4966, 0.9979], ["Ga", 0.1677, 0.8378, 0.9999], ["Ga", 0.994, 0.9949, 0.0009], ["Ga", 0.1654, 0.3358, 0.0001], ["Ga", 0.334, 0.6667, 0.9999], ["Ga", 0.3355, 0.1682, 0.0013], ["Ga", 0.5006, 0.4987, 0.9998], ["Ga", 0.6688, 0.8365, 0.9995], ["Ga", 0.4974, 0.9972, 0.0003], ["Ga", 0.6664, 0.3326, 0.0009], ["Ga", 0.8401, 0.6675, 0.9991], ["Ga", 0.8352, 0.1669, 0.0019], ["N", 0.1646, 0.6662, 0.0108], ["N", 0.3341, 0.0009, 0.0137], ["N", 0.164, 0.1663, 0.0118], ["N", 0.3341, 0.5003, 0.013], ["N", 0.4999, 0.8311, 0.0136], ["N", 0.5015, 0.3353, 0.0143], ["N", 0.6705, 0.6681, 0.0112], ["N", 0.8316, 0.9987, 0.0142], ["N", 0.665, 0.1641, 0.0129], ["N", 0.834, 0.4988, 0.0132], ["N", 0.0015, 0.8326, 0.0143], ["N", 0.0021, 0.3378, 0.0142], ["Ga", 0.1658, 0.6661, 0.0524], ["Ga", 0.3335, 0.9999, 0.0535], ["Ga", 0.166, 0.1667, 0.0529], ["Ga", 0.3335, 0.5001, 0.0532], ["Ga", 0.5002, 0.8331, 0.0533], ["Ga", 0.5006, 0.3341, 0.0538], ["Ga", 0.6677, 0.667, 0.0524], ["Ga", 0.8328, 0.9995, 0.0538], ["Ga", 0.6661, 0.1662, 0.0532], ["Ga", 0.834, 0.5001, 0.0531], ["Ga", 0.0001, 0.8328, 0.0536], ["Ga", 0.0007, 0.3348, 0.0536], ["N", 0.0, 0.5, 0.0665], ["N", 0.1667, 0.8333, 0.0665], ["N", 0.0, 0.0, 0.0665], ["N", 0.1667, 0.3333, 0.0665], ["N", 0.3333, 0.6667, 0.0665], ["N", 0.3333, 0.1667, 0.0665], ["N", 0.5, 0.5, 0.0665], ["N", 0.6667, 0.8333, 0.0665], ["N", 0.5, 0.0, 0.0665], ["N", 0.6667, 0.3333, 0.0665], ["N", 0.8333, 0.6667, 0.0665], ["N", 0.8333, 0.1667, 0.0665], ["Ga", 0.0, 0.5, 0.1068], ["Ga", 0.1667, 0.8333, 0.1068], ["Ga", 0.0, 0.0, 0.1068], ["Ga", 0.1667, 0.3333, 0.1068], ["Ga", 0.3333, 0.6667, 0.1068], ["Ga", 0.3333, 0.1667, 0.1068], ["Ga", 0.5, 0.5, 0.1068], ["Ga", 0.6667, 0.8333, 0.1068], ["Ga", 0.5, 0.0, 0.1068], ["Ga", 0.6667, 0.3333, 0.1068], ["Ga", 0.8333, 0.6667, 0.1068], ["Ga", 0.8333, 0.1667, 0.1068], ["N", 0.1667, 0.6667, 0.1199], ["N", 0.3333, 1.0, 0.1199], ["N", 0.1667, 0.1667, 0.1199], ["N", 0.3333, 0.5, 0.1199], ["N", 0.5, 0.8333, 0.1199], ["N", 0.5, 0.3333, 0.1199], ["N", 0.6667, 0.6667, 0.1199], ["N", 0.8333, 1.0, 0.1199], ["N", 0.6667, 0.1667, 0.1199], ["N", 0.8333, 0.5, 0.1199], ["N", 0.0, 0.8333, 0.1199], ["N", 1.0, 0.3333, 0.1199], ["Ga", 0.1667, 0.6667, 0.1601], ["Ga", 0.3333, 1.0, 0.1601], ["Ga", 0.1667, 0.1667, 0.1601], ["Ga", 0.3333, 0.5, 0.1601], ["Ga", 0.5, 0.8333, 0.1601], ["Ga", 0.5, 0.3333, 0.1601], ["Ga", 0.6667, 0.6667, 0.1601], ["Ga", 0.8333, 1.0, 0.1601], ["Ga", 0.6667, 0.1667, 0.1601], ["Ga", 0.8333, 0.5, 0.1601], ["Ga", 0.0, 0.8333, 0.1601], ["Ga", 1.0, 0.3333, 0.1601], ["N", 0.0, 0.5, 0.1733], ["N", 0.1667, 0.8333, 0.1733], ["N", 0.0, 0.0, 0.1733], ["N", 0.1667, 0.3333, 0.1733], ["N", 0.3333, 0.6667, 0.1733], ["N", 0.3333, 0.1667, 0.1733], ["N", 0.5, 0.5, 0.1733], ["N", 0.6667, 0.8333, 0.1733], ["N", 0.5, 0.0, 0.1733], ["N", 0.6667, 0.3333, 0.1733], ["N", 0.8333, 0.6667, 0.1733], ["N", 0.8333, 0.1667, 0.1733], ["Ga", 0.0, 0.5, 0.2135], ["Ga", 0.1667, 0.8333, 0.2135], ["Ga", 0.0, 0.0, 0.2135], ["Ga", 0.1667, 0.3333, 0.2135], ["Ga", 0.3333, 0.6667, 0.2135], ["Ga", 0.3333, 0.1667, 0.2135], ["Ga", 0.5, 0.5, 0.2135], ["Ga", 0.6667, 0.8333, 0.2135], ["Ga", 0.5, 0.0, 0.2135], ["Ga", 0.6667, 0.3333, 0.2135], ["Ga", 0.8333, 0.6667, 0.2135], ["Ga", 0.8333, 0.1667, 0.2135], ["N", 0.1667, 0.6667, 0.2267], ["N", 0.3333, 1.0, 0.2267], ["N", 0.1667, 0.1667, 0.2267], ["N", 0.3333, 0.5, 0.2267], ["N", 0.5, 0.8333, 0.2267], ["N", 0.5, 0.3333, 0.2267], ["N", 0.6667, 0.6667, 0.2267], ["N", 0.8333, 1.0, 0.2267], ["N", 0.6667, 0.1667, 0.2267], ["N", 0.8333, 0.5, 0.2267], ["N", 0.0, 0.8333, 0.2267], ["N", 1.0, 0.3333, 0.2267], ["H", 0.3333, 1.0, 0.2476], ["H", 0.1667, 0.1667, 0.2476], ["H", 0.3333, 0.5, 0.2476], ["H", 0.5, 0.8333, 0.2476], ["H", 0.6667, 0.6667, 0.2476], ["H", 0.6667, 0.1667, 0.2476], ["H", 0.8333, 0.5, 0.2476], ["H", 0.0, 0.8333, 0.2476], ["H", 1.0, 0.3333, 0.2476], ["N", 0.4378, 0.9629, 0.6121], ["Si", 0.3824, 0.6156, 0.723], ["O", 0.3665, 0.1906, 0.9644], ["O", 0.6621, 0.2336, 0.8247], ["O", 0.2141, 0.2287, 0.7672], ["O", 0.0457, 0.3164, 0.7524], ["O", 0.2101, 0.9305, 0.9018], ["O", 0.9989, 0.8665, 0.6597], ["O", 0.2848, 0.6645, 0.7058], ["O", 0.7844, 0.1567, 0.6149], ["O", 0.0559, 0.7433, 0.7186], ["O", 0.4228, 0.0258, 0.869], ["O", 0.4964, 0.7785, 0.7298], ["Nb", 0.5062, 0.3104, 0.9409], ["O", 0.2273, 0.6729, 0.8189], ["Si", 0.4898, 0.9249, 0.8738], ["O", 0.8736, 0.2472, 0.7963], ["O", 0.4672, 0.5556, 0.7045], ["Si", 0.3882, 0.0622, 0.7682], ["O", 0.5413, 0.1546, 0.6515], ["O", 0.1553, 0.3671, 0.9617], ["Si", 0.991, 0.3179, 0.9505], ["O", 0.8236, 0.69, 0.766], ["O", 0.9718, 0.4552, 0.9589], ["Si", 0.1893, 0.4985, 0.6289], ["Si", 0.6117, 0.2759, 0.7974], ["Nb", 0.7242, 0.2496, 0.6375], ["O", 0.0798, 0.2374, 0.8715], ["O", 0.8806, 0.7055, 0.6144], ["O", 0.4581, 0.1691, 0.9139], ["O", 0.527, 0.0305, 0.7054], ["Nb", 0.5572, 0.8618, 0.7696], ["Nb", 0.1982, 0.238, 0.9009], ["O", 0.5667, 0.3352, 0.6922], ["Nb", 0.0714, 0.6031, 0.7365], ["O", 0.8758, 0.1804, 0.9659], ["O", 0.7673, 0.2443, 0.7247], ["Si", 0.9986, 0.8557, 0.6259], ["O", 0.7253, 0.8621, 0.7576], ["Nb", 0.5408, 0.491, 0.6786], ["N", 0.8935, 0.0582, 0.8352], ["Si", 0.3465, 0.0788, 0.8896], ["O", 0.9908, 0.6183, 0.6706], ["Nb", 0.8711, 0.3034, 0.7606], ["O", 0.2202, 0.4499, 0.7936], ["O", 0.5186, 0.8251, 0.6626], ["O", 0.1723, 0.875, 0.9624], ["Nb", 0.8602, 0.5532, 0.9293], ["O", 0.4765, 0.9588, 0.9631], ["Si", 0.1991, 0.3663, 0.7648], ["N", 0.9643, 0.7417, 0.9113], ["Si", 0.0697, 0.821, 0.8828], ["O", 0.7419, 0.6041, 0.6815], ["O", 0.887, 0.6575, 0.9629], ["Si", 0.8517, 0.835, 0.751], ["O", 0.6591, 0.3386, 0.9633], ["O", 0.4293, 0.1557, 0.7398], ["O", 0.8743, 0.8201, 0.7179], ["O", 0.3104, 0.4843, 0.7436], ["Nb", 0.3575, 0.0133, 0.6365], ["O", 0.6601, 0.8563, 0.9614], ["O", 0.1345, 0.5179, 0.8624], ["O", 0.2074, 0.3525, 0.6183], ["Si", 0.1358, 0.0668, 0.7781], ["Nb", 0.354, 0.5144, 0.9361], ["O", 0.1343, 0.0782, 0.8115], ["Nb", 0.7498, 0.1153, 0.8273], ["O", 0.9855, 0.9712, 0.7643], ["O", 0.1147, 0.0838, 0.9251], ["N", 0.3449, 0.6411, 0.6198], ["O", 0.6651, 0.2367, 0.7687], ["O", 0.6566, 0.9911, 0.7997], ["Nb", 0.9983, 0.3679, 0.8831], ["O", 0.5293, 0.9266, 0.9066], ["O", 0.1559, 0.879, 0.6161], ["Si", 0.5078, 0.725, 0.6359], ["O", 0.8593, 0.2672, 0.8606], ["Nb", 0.0529, 0.8975, 0.9398], ["O", 0.9901, 0.9862, 0.6135], ["O", 0.3755, 0.3419, 0.659], ["O", 0.0589, 0.4811, 0.6114], ["O", 0.3245, 0.1757, 0.6156], ["Si", 0.347, 0.3298, 0.6266], ["Nb", 0.6066, 0.2618, 0.724], ["O", 0.6263, 0.9868, 0.8554], ["O", 0.4407, 0.9507, 0.766], ["O", 0.8617, 0.3492, 0.664], ["O", 0.0105, 0.9054, 0.8656], ["O", 0.4441, 0.1728, 0.794], ["Nb", 0.5134, 0.8426, 0.9416], ["O", 0.9295, 0.4738, 0.9039], ["Nb", 0.0532, 0.0753, 0.8457], ["O", 0.5437, 0.6158, 0.6518], ["O", 0.3545, 0.6681, 0.9613], ["O", 0.2234, 0.4453, 0.908], ["O", 0.1403, 0.4827, 0.6606], ["O", 0.4851, 0.6714, 0.9194], ["Si", 0.2151, 0.6775, 0.8517], ["O", 0.477, 0.4482, 0.6105], ["O", 0.3673, 0.7672, 0.866], ["O", 0.9754, 0.2708, 0.9188], ["Si", 0.2782, 0.6197, 0.7923], ["O", 0.9501, 0.9303, 0.9652], ["N", 0.9098, 0.4968, 0.7631], ["Si", 0.7686, 0.5244, 0.7664], ["O", 0.3795, 0.3604, 0.9191], ["O", 0.6291, 0.8149, 0.6143], ["Nb", 0.9291, 0.7352, 0.6887], ["O", 0.1149, 0.7391, 0.8617], ["O", 0.6723, 0.4469, 0.7392], ["Nb", 0.4282, 0.8592, 0.6918], ["O", 0.4788, 0.4754, 0.962], ["N", 0.2737, 0.1689, 0.8761], ["O", 0.2204, 0.987, 0.7703], ["N", 0.4537, 0.7069, 0.7888], ["O", 0.6752, 0.4449, 0.7937], ["O", 0.6782, 0.4771, 0.9199], ["N", 0.021, 0.4688, 0.7108], ["Si", 0.0071, 0.4812, 0.6767], ["O", 0.7028, 0.3609, 0.6128], ["O", 0.3092, 0.8904, 0.6681], ["O", 0.2124, 0.6471, 0.7645]]}, "definitions": "The barrier for holes is the channel's valence edge less the insulator's, and that for electrons is the insulator's conduction edge less the channel's. By our own rule, the glass's valence edge passes over one filled level for every 20 anions, which in oxides usually puts it 0.2 to 0.7 eV under the highest, and with nitrogen can put it further. Its conduction edge passes over up to as many empty levels that are spread over fewer than ten atoms.", "run_times": ["r²SCAN and HSE06 on the channel's crystal (4 atoms): 11 s on 16 vCPUs (Intel Xeon).", "melt, quench and vibrations of the glass with PET-MAD, 6 runs (107 atoms): 1,673 to 2,183 s each on 4 vCPUs (AMD EPYC).", "r²SCAN relaxation of the glass in the DFT code, 6 runs (107 atoms): 275 to 1,195 s each on 16 vCPUs (Intel Xeon).", "levels of the glass in the DFT code, once with HSE06 and twice with dielectric-dependent PBE0, 6 runs (107 atoms): 284 to 1,560 s each on 16 vCPUs (Intel Xeon).", "melt and quench of the insulator on the channel with PET-MAD, 10 runs (290 atoms): 813 to 2,011 s each on 16 vCPUs (AMD EPYC, Intel Xeon).", "r²SCAN relaxation of the stack in the DFT code, 10 runs (380 atoms): 601 to 1,205 s each on 16 vCPUs (Intel Xeon)."]}